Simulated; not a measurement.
{"material": "YS on BeTe(110)", "family": "metallic compounds on III–V and II–VI semiconductors", "design": {"semiconductor": "BeTe", "face": "(110)", "contact": "YS"}, "name": "YS on BeTe(110)", "semiconductor": "BeTe", "semiconductor_face": "(110)", "contact": "YS", "contact_structure": "relaxed from COD 1539528", "contact_space_group": "Fm-3m", "spin": "none, so any magnetic order is left out", "terminating_element": null, "segregated_element": null, "method": "Periodic cells of alternating semiconductor and contact, each with two interfaces and its own orientation of the contact, which takes the strain. The learned potential PET-MAD chose each cell's endings and arrangement. Our DFT code then relaxed all but the semiconductor's middle in r²SCAN (PAW, 480 eV). A barrier joins r²SCAN's Fermi level to the bulk's HSE06 band edges through the electrostatic potential in that middle, with spin–orbit coupling in the valence edge. It and the interface energy are means of the cell's two interfaces. The interface energy is against the bulk semiconductor and the strained contact, whose strain energy is the learned potential's, at the chemical potentials given, and against the pure element for any added atoms. A relaxation has settled once its forces are under 0.12 eV/Å and the next step promises under 0.03 eV, or once they are under 0.35 eV/Å and two steps have gained under 0.03 eV.", "check_against_measurements": {"summary": "This method failed its comparison with measurements on such contacts. Against 47 published barriers of cleanly laid contacts on III–V crystals, nearly all pure metals and two on an antimony-covered face, it was 0.30 eV off (root mean square), and 0.19 eV too low on average. The difference between two contacts on one crystal was 0.22 eV off, which is worse than the 0.17 eV of predicting none, though the difference between two semiconductors under one metal did beat that. These compounds, the ordered alloys and interface energies are unchecked. So these values are this method's, and aren't known to be a real contact's.", "properties": {}}, "notes": ["every interface is clean and at 0 K; the search lets the outer 3 to 4 Å of each crystal mix, which for a reactive metal can take up most or all of the contact, as that may be only 11 Å thick", "the search is short and can miss the lowest arrangement, and the barriers have no image lowering or band bending", "the k-mesh is shifted to leave out the zone's centre, so states at a band's very edge aren't sampled; a negative barrier means that the Fermi level lies in the band, and its size is rough", "VASP supplied the band edges' small steps from the k-mesh to the true extrema, and the spin–orbit shift", "the comparison with measurements above has no II–VI crystal; in a separate one, electron barriers on ZnS, ZnTe and CdTe were nearly 0.4 eV too low"], "caution": "Some of these results are doubtful; see the notes after them.", "electron_barrier_eV": 1.75, "hole_barrier_eV": 0.66, "hse06_band_gap_eV": 2.41, "interface_energy_J_per_m2": -0.14, "values_are": "means over the cells", "cells_without_a_result": 0, "barrier_standard_error_eV": 0.22, "barrier_standard_error_is": "from these cells' scatter", "chemical_potentials_against_the_elements_eV": {"Be": -0.47, "Te": -0.47, "Y": -2.28, "S": -2.28}, "cells": [{"contact_face": "(110)", "contact_strains_percent": [2.4, 2.4], "area_angstrom2": 45.3, "formula": "Be25S14Te28Y15", "electron_barrier_eV": 1.31, "hole_barrier_eV": 1.1, "interface_energy_J_per_m2": -0.26, "rough_electron_barriers_at_the_semiconductors_upper_and_lower_faces_from_the_field_in_its_middle_eV": [1.01, 1.62], "k_mesh": [4, 4, 1], "largest_force_eV_per_angstrom": 0.051, "relaxation_settled": true, "thickest_mixed_layer_angstrom": 0.0, "contact_atoms": 29, "contact_atoms_over_3.6_angstrom_from_the_semiconductors": 23, "structure_from_the_learned_potential": {"lattice_angstrom": [[4.002, 5.66, 0.0], [-4.002, 5.66, 0.0], [-2.075, -2.615, 42.202]], "species": ["Y", "Y", "S", "S", "S", "S", "Y", "Y", "Y", "Te", "Te", "Te", "Te", "Be", "Be", "Be", "Be", "Te", "Te", "Te", "Te", "Be", "Be", "Te", "Te", "Be", "Be", "Te", "Te", "Be", "Be", "Te", "Te", "Be", "Be", "Te", "Te", "Be", "Be", "Te", "Te", "Be", "Be", "Te", "Te", "Be", "Be", "Te", "Te", "Be", "Be", "Be", "Te", "Be", "Te", "Te", "Be", "Be", "Te", "Te", "Te", "Be", "Y", "S", "Y", "S", "S", "S", "Y", "Y", "Y", "Y", "S", "S", "Y", "Y", "S", "S", "Y", "Y", "S", "S"], "cartesian_positions_angstrom": [[0.006, 7.384, -16.376], [0.008, 1.728, -16.294], [0.01, 4.548, -16.296], [0.007, 10.229, -16.283], [1.949, 7.388, -14.402], [-1.935, 7.388, -14.404], [1.988, 4.564, -14.382], [-1.972, 4.563, -14.382], [0.004, 7.344, -12.42], [0.007, 10.318, -12.192], [0.008, 4.339, -12.128], [-1.965, 7.111, -10.026], [1.973, 7.112, -10.024], [0.003, 11.418, -9.984], [0.005, 5.63, -9.882], [-1.964, 8.49, -8.002], [1.966, 8.491, -8.002], [0.002, 9.934, -8.031], [0.002, 4.186, -7.976], [-2.001, 7.075, -6.004], [2.001, 7.075, -6.004], [-4.002, 5.66, -6.004], [0.0, 5.66, -6.004], [0.0, 9.905, -4.002], [0.0, 4.245, -4.002], [-2.001, 8.49, -4.002], [-2.001, 2.83, -4.002], [-2.001, 7.075, -2.001], [2.001, 7.075, -2.001], [0.0, 0.0, -2.001], [0.0, 5.66, -2.001], [0.0, 9.905, 0.0], [0.0, 4.245, 0.0], [2.001, 2.83, 0.0], [-2.001, 2.83, 0.0], [-2.001, 7.075, 2.001], [2.001, 7.075, 2.001], [-4.002, 5.66, 2.001], [0.0, 5.66, 2.001], [0.0, 9.905, 4.002], [0.0, 4.245, 4.002], [2.001, 2.83, 4.002], [-2.001, 2.83, 4.002], [-2.001, 7.075, 6.004], [2.001, 7.075, 6.004], [-4.002, 5.66, 6.004], [0.0, 5.66, 6.004], [0.005, 9.885, 7.982], [-0.008, 4.246, 8.047], [2.002, 8.485, 7.979], [-2.007, 8.49, 8.001], [0.024, 11.303, 9.941], [2.02, 7.026, 9.96], [-0.025, 5.677, 10.045], [-2.023, 7.078, 10.035], [-0.013, 9.863, 11.904], [2.003, 8.429, 11.892], [-2.016, 8.46, 12.041], [-0.011, 4.296, 12.153], [2.143, 7.087, 13.976], [-1.799, 7.352, 14.202], [0.132, 5.838, 14.293], [-2.457, 4.391, 14.441], [-0.166, 4.636, 16.105], [-0.002, 1.872, 16.349], [-0.075, 10.465, 16.448], [1.964, 7.591, 18.185], [-2.072, 7.607, 18.234], [1.887, 4.774, 18.215], [-2.043, 4.769, 18.257], [-0.071, 1.95, 20.189], [-0.048, 7.591, 20.136], [-0.062, 4.779, 20.129], [-0.082, 10.422, 20.111], [1.923, 4.774, 22.045], [-2.057, 4.766, 22.05], [1.925, 7.602, 22.065], [-2.05, 7.6, 22.058], [-0.064, 1.945, 23.96], [-0.062, 7.595, 23.971], [-0.047, 4.772, 23.98], [-0.087, 10.431, 23.965]]}, "structure_relaxed_in_r2scan": {"lattice_angstrom": [[4.002, 5.66, 0.0], [-4.002, 5.66, 0.0], [-2.078, -2.615, 42.195]], "species": ["Y", "Y", "S", "S", "S", "S", "Y", "Y", "Y", "Te", "Te", "Te", "Te", "Be", "Be", "Be", "Be", "Te", "Te", "Te", "Te", "Be", "Be", "Te", "Te", "Be", "Be", "Te", "Te", "Be", "Be", "Te", "Te", "Be", "Be", "Te", "Te", "Be", "Be", "Te", "Te", "Be", "Be", "Te", "Te", "Be", "Be", "Te", "Te", "Be", "Be", "Be", "Te", "Be", "Te", "Te", "Be", "Be", "Te", "Te", "Te", "Be", "Y", "S", "Y", "S", "S", "S", "Y", "Y", "Y", "Y", "S", "S", "Y", "Y", "S", "S", "Y", "Y", "S", "S"], "cartesian_positions_angstrom": [[0.024, 7.383, -16.331], [-0.012, 1.738, -16.241], [0.006, 4.562, -16.271], [0.005, 10.222, -16.27], [1.947, 7.394, -14.369], [-1.933, 7.394, -14.402], [1.988, 4.572, -14.374], [-1.979, 4.568, -14.367], [-0.001, 7.344, -12.424], [0.002, 10.304, -12.154], [0.004, 4.335, -12.087], [-1.968, 7.116, -10.007], [1.97, 7.117, -10.009], [0.0, 11.424, -9.982], [0.002, 5.644, -9.879], [-1.966, 8.494, -8.002], [1.967, 8.494, -8.003], [0.0, 9.936, -8.02], [0.001, 4.196, -7.975], [-2.001, 7.075, -6.004], [2.001, 7.075, -6.004], [-4.002, 5.66, -6.004], [0.0, 5.66, -6.004], [0.0, 9.905, -4.002], [0.0, 4.245, -4.002], [-2.001, 8.49, -4.002], [-2.001, 2.83, -4.002], [-2.001, 7.075, -2.001], [2.001, 7.075, -2.001], [0.0, 0.0, -2.001], [0.0, 5.66, -2.001], [0.0, 9.905, 0.0], [0.0, 4.245, 0.0], [2.001, 2.83, 0.0], [-2.001, 2.83, 0.0], [-2.001, 7.075, 2.001], [2.001, 7.075, 2.001], [-4.002, 5.66, 2.001], [0.0, 5.66, 2.001], [0.0, 9.905, 4.002], [0.0, 4.245, 4.002], [2.001, 2.83, 4.002], [-2.001, 2.83, 4.002], [-2.001, 7.075, 6.004], [2.001, 7.075, 6.004], [-4.002, 5.66, 6.004], [0.0, 5.66, 6.004], [0.005, 9.892, 7.978], [-0.006, 4.247, 8.035], [2.003, 8.483, 7.985], [-2.004, 8.488, 8.005], [0.029, 11.305, 9.948], [2.019, 7.032, 9.958], [-0.022, 5.669, 10.046], [-2.018, 7.084, 10.023], [0.002, 9.874, 11.901], [2.007, 8.44, 11.89], [-2.002, 8.48, 12.033], [-0.009, 4.304, 12.131], [2.128, 7.095, 13.957], [-1.823, 7.363, 14.178], [0.118, 5.884, 14.331], [-2.442, 4.407, 14.483], [-0.142, 4.659, 16.081], [-0.016, 1.872, 16.38], [-0.086, 10.445, 16.428], [1.948, 7.588, 18.161], [-2.073, 7.592, 18.215], [1.871, 4.765, 18.187], [-2.037, 4.762, 18.242], [-0.081, 1.989, 20.11], [-0.048, 7.575, 20.042], [-0.062, 4.776, 20.102], [-0.088, 10.441, 20.131], [1.877, 4.772, 21.982], [-2.02, 4.765, 21.987], [1.913, 7.603, 22.062], [-2.053, 7.598, 22.059], [-0.08, 1.96, 24.043], [-0.062, 7.593, 24.056], [-0.044, 4.774, 23.96], [-0.096, 10.439, 23.934]]}}, {"contact_face": "(110)", "contact_strains_percent": [2.4, 2.4], "area_angstrom2": 68.0, "formula": "Be33S19Te40Y21", "electron_barrier_eV": 1.44, "hole_barrier_eV": 0.97, "interface_energy_J_per_m2": -0.13, "rough_electron_barriers_at_the_semiconductors_upper_and_lower_faces_from_the_field_in_its_middle_eV": [1.1, 1.78], "k_mesh": [4, 4, 1], "largest_force_eV_per_angstrom": 0.113, "relaxation_settled": true, "thickest_mixed_layer_angstrom": 0.8, "contact_atoms": 40, "contact_atoms_over_3.6_angstrom_from_the_semiconductors": 30, "structure_from_the_learned_potential": {"lattice_angstrom": [[4.002, 5.66, 0.0], [-8.005, 5.66, 0.0], [-2.709, 0.645, 40.549]], "species": ["S", "Y", "S", "Y", "Y", "S", "S", "S", "Y", "S", "Y", "Te", "Te", "Y", "Y", "Te", "Te", "Te", "Te", "Be", "Te", "Be", "Be", "Be", "Be", "Be", "Te", "Te", "Te", "Te", "Te", "Te", "Be", "Be", "Be", "Te", "Te", "Te", "Be", "Be", "Be", "Te", "Te", "Te", "Be", "Be", "Be", "Te", "Te", "Te", "Be", "Be", "Be", "Te", "Te", "Te", "Be", "Be", "Be", "Te", "Te", "Te", "Be", "Be", "Be", "Te", "Te", "Te", "Be", "Be", "Be", "Te", "Te", "Te", "Be", "Be", "Be", "Be", "Be", "Be", "Te", "Te", "Te", "Te", "Y", "Te", "Te", "Y", "S", "Y", "S", "Y", "S", "S", "Y", "Y", "Y", "Y", "S", "S", "S", "Y", "Y", "Y", "S", "S", "S", "Y", "Y", "Y", "S", "S", "S"], "cartesian_positions_angstrom": [[-0.596, 6.258, -17.448], [-1.926, 1.58, -17.419], [0.716, 2.563, -17.441], [-4.603, 9.054, -17.321], [-3.322, 5.359, -17.239], [-1.995, 10.09, -17.256], [2.759, 5.365, -15.619], [-2.433, 3.469, -15.565], [0.144, 4.462, -15.458], [-4.246, 7.109, -15.373], [-6.599, 5.664, -14.6], [-0.723, 6.374, -13.413], [0.696, 2.539, -13.312], [-2.329, 2.43, -13.033], [-3.51, 7.407, -12.645], [-4.245, 10.271, -12.269], [-4.365, 4.54, -12.278], [-5.93, 7.153, -10.043], [2.036, 7.145, -10.051], [-3.895, 11.349, -10.099], [-2.063, 7.052, -9.943], [-4.108, 5.604, -9.96], [0.015, 5.978, -9.599], [-5.934, 8.475, -8.025], [-2.017, 2.848, -8.006], [-2.063, 8.505, -7.975], [-3.998, 9.956, -8.045], [-4.028, 4.199, -7.997], [0.024, 4.214, -8.009], [-2.001, 7.075, -6.004], [-6.004, 7.075, -6.004], [-2.001, 1.415, -6.004], [-4.002, 5.66, -6.004], [-8.005, 5.66, -6.004], [0.0, 5.66, -6.004], [-4.002, 4.245, -4.002], [-4.002, 9.905, -4.002], [0.0, 4.245, -4.002], [-2.001, 8.49, -4.002], [-6.004, 8.49, -4.002], [-2.001, 2.83, -4.002], [-2.001, 7.075, -2.001], [-6.004, 7.075, -2.001], [-2.001, 1.415, -2.001], [-4.002, 5.66, -2.001], [-8.005, 5.66, -2.001], [0.0, 5.66, -2.001], [-4.002, 4.245, 0.0], [-4.002, 9.905, 0.0], [0.0, 4.245, 0.0], [-2.001, 8.49, 0.0], [-6.004, 8.49, 0.0], [-2.001, 2.83, 0.0], [-2.001, 7.075, 2.001], [-6.004, 7.075, 2.001], [-2.001, 1.415, 2.001], [-4.002, 5.66, 2.001], [-8.005, 5.66, 2.001], [0.0, 5.66, 2.001], [-4.002, 4.245, 4.002], [-4.002, 9.905, 4.002], [0.0, 4.245, 4.002], [-2.001, 8.49, 4.002], [-6.004, 8.49, 4.002], [-2.001, 2.83, 4.002], [-2.001, 7.075, 6.004], [-6.004, 7.075, 6.004], [-2.001, 1.415, 6.004], [-4.002, 5.66, 6.004], [-8.005, 5.66, 6.004], [0.0, 5.66, 6.004], [-4.009, 4.151, 7.95], [-4.017, 9.913, 7.984], [0.022, 4.255, 8.052], [-1.967, 2.833, 8.023], [-2.072, 8.479, 8.011], [-5.967, 8.484, 8.015], [-4.012, 5.926, 9.444], [0.019, 5.997, 9.681], [-4.054, 11.3, 9.959], [-5.998, 7.036, 10.026], [-1.972, 1.545, 10.123], [-2.07, 7.108, 10.127], [-4.267, 10.121, 12.003], [-4.225, 7.258, 12.62], [-4.744, 4.334, 13.224], [-0.163, 5.859, 13.273], [-1.286, 1.181, 13.373], [1.281, 2.113, 13.698], [-0.638, 7.923, 15.361], [-3.37, 7.077, 15.458], [0.696, 4.059, 15.471], [-1.912, 3.029, 15.518], [3.298, 5.111, 15.537], [-6.014, 5.926, 15.492], [-3.995, 8.884, 17.439], [-1.316, 1.247, 17.512], [-2.659, 5.05, 17.354], [1.368, 2.196, 17.411], [-0.011, 5.998, 17.372], [-5.305, 4.084, 17.386], [0.69, 4.083, 19.341], [-0.65, 7.89, 19.32], [-6.004, 5.974, 19.342], [-1.99, 3.177, 19.303], [-3.333, 6.958, 19.286], [3.341, 5.036, 19.387], [-2.665, 5.054, 21.135], [-4.003, 8.835, 21.262], [-1.322, 1.28, 21.234], [-5.349, 4.132, 21.288], [1.355, 2.188, 21.313], [0.022, 5.968, 21.251]]}, "structure_relaxed_in_r2scan": {"lattice_angstrom": [[4.002, 5.66, 0.0], [-8.005, 5.66, 0.0], [-2.701, 0.644, 40.525]], "species": ["S", "Y", "S", "Y", "Y", "S", "S", "S", "Y", "S", "Y", "Te", "Te", "Y", "Y", "Te", "Te", "Te", "Te", "Be", "Te", "Be", "Be", "Be", "Be", "Be", "Te", "Te", "Te", "Te", "Te", "Te", "Be", "Be", "Be", "Te", "Te", "Te", "Be", "Be", "Be", "Te", "Te", "Te", "Be", "Be", "Be", "Te", "Te", "Te", "Be", "Be", "Be", "Te", "Te", "Te", "Be", "Be", "Be", "Te", "Te", "Te", "Be", "Be", "Be", "Te", "Te", "Te", "Be", "Be", "Be", "Te", "Te", "Te", "Be", "Be", "Be", "Be", "Be", "Be", "Te", "Te", "Te", "Te", "Y", "Te", "Te", "Y", "S", "Y", "S", "Y", "S", "S", "Y", "Y", "Y", "Y", "S", "S", "S", "Y", "Y", "Y", "S", "S", "S", "Y", "Y", "Y", "S", "S", "S"], "cartesian_positions_angstrom": [[-0.591, 6.261, -17.44], [-1.927, 1.586, -17.417], [0.709, 2.559, -17.418], [-4.615, 9.073, -17.32], [-3.326, 5.37, -17.254], [-1.996, 10.088, -17.259], [2.752, 5.389, -15.586], [-2.438, 3.484, -15.559], [0.14, 4.466, -15.471], [-4.258, 7.114, -15.374], [-6.617, 5.655, -14.598], [-0.746, 6.398, -13.426], [0.702, 2.535, -13.309], [-2.316, 2.388, -13.077], [-3.532, 7.397, -12.666], [-4.249, 10.267, -12.233], [-4.327, 4.528, -12.24], [-5.927, 7.14, -10.013], [2.034, 7.151, -10.047], [-3.898, 11.362, -10.084], [-2.07, 7.064, -9.932], [-4.093, 5.604, -9.961], [0.01, 5.984, -9.607], [-5.935, 8.477, -8.025], [-2.017, 2.849, -8.009], [-2.057, 8.505, -7.976], [-3.997, 9.955, -8.03], [-4.026, 4.203, -7.987], [0.024, 4.219, -8.0], [-2.001, 7.075, -6.004], [-6.004, 7.075, -6.004], [-2.001, 1.415, -6.004], [-4.002, 5.66, -6.004], [-8.005, 5.66, -6.004], [0.0, 5.66, -6.004], [-4.002, 4.245, -4.002], [-4.002, 9.905, -4.002], [0.0, 4.245, -4.002], [-2.001, 8.49, -4.002], [-6.004, 8.49, -4.002], [-2.001, 2.83, -4.002], [-2.001, 7.075, -2.001], [-6.004, 7.075, -2.001], [-2.001, 1.415, -2.001], [-4.002, 5.66, -2.001], [-8.005, 5.66, -2.001], [0.0, 5.66, -2.001], [-4.002, 4.245, 0.0], [-4.002, 9.905, 0.0], [0.0, 4.245, 0.0], [-2.001, 8.49, 0.0], [-6.004, 8.49, 0.0], [-2.001, 2.83, 0.0], [-2.001, 7.075, 2.001], [-6.004, 7.075, 2.001], [-2.001, 1.415, 2.001], [-4.002, 5.66, 2.001], [-8.005, 5.66, 2.001], [0.0, 5.66, 2.001], [-4.002, 4.245, 4.002], [-4.002, 9.905, 4.002], [0.0, 4.245, 4.002], [-2.001, 8.49, 4.002], [-6.004, 8.49, 4.002], [-2.001, 2.83, 4.002], [-2.001, 7.075, 6.004], [-6.004, 7.075, 6.004], [-2.001, 1.415, 6.004], [-4.002, 5.66, 6.004], [-8.005, 5.66, 6.004], [0.0, 5.66, 6.004], [-4.009, 4.154, 7.941], [-4.016, 9.913, 7.979], [0.03, 4.269, 8.055], [-1.956, 2.839, 8.028], [-2.072, 8.478, 8.018], [-5.97, 8.477, 8.031], [-4.012, 5.911, 9.466], [0.032, 5.984, 9.77], [-4.052, 11.314, 9.962], [-5.99, 7.03, 10.02], [-1.962, 1.57, 10.099], [-2.07, 7.113, 10.107], [-4.352, 10.119, 11.96], [-4.178, 7.272, 12.697], [-4.721, 4.344, 13.202], [-0.173, 5.852, 13.223], [-1.27, 1.181, 13.431], [1.293, 2.113, 13.667], [-0.632, 7.914, 15.371], [-3.359, 7.07, 15.465], [0.681, 4.049, 15.468], [-1.923, 3.027, 15.497], [3.299, 5.108, 15.534], [-6.005, 5.945, 15.5], [-3.996, 8.882, 17.424], [-1.336, 1.254, 17.502], [-2.655, 5.035, 17.355], [1.359, 2.199, 17.408], [-0.001, 5.989, 17.349], [-5.319, 4.088, 17.37], [0.674, 4.09, 19.338], [-0.642, 7.886, 19.295], [-5.991, 5.989, 19.335], [-1.989, 3.176, 19.291], [-3.331, 6.958, 19.277], [3.347, 5.033, 19.378], [-2.655, 5.044, 21.129], [-4.02, 8.818, 21.266], [-1.323, 1.297, 21.224], [-5.349, 4.133, 21.267], [1.351, 2.196, 21.294], [0.016, 5.968, 21.241]]}}, {"contact_face": "(100)", "contact_strains_percent": [2.4, -3.4], "area_angstrom2": 90.6, "formula": "Be51S30Te56Y29", "electron_barrier_eV": 2.03, "hole_barrier_eV": 0.38, "interface_energy_J_per_m2": -0.02, "rough_electron_barriers_at_the_semiconductors_upper_and_lower_faces_from_the_field_in_its_middle_eV": [1.46, 2.6], "k_mesh": [4, 2, 1], "largest_force_eV_per_angstrom": 0.075, "relaxation_settled": true, "thickest_mixed_layer_angstrom": 0.0, "contact_atoms": 59, "contact_atoms_over_3.6_angstrom_from_the_semiconductors": 48, "structure_from_the_learned_potential": {"lattice_angstrom": [[8.005, 0.0, 0.0], [0.0, 11.32, 0.0], [-2.015, 5.084, 43.317]], "species": ["S", "S", "Y", "Y", "Y", "Y", "Y", "Y", "S", "S", "S", "S", "S", "S", "S", "S", "S", "S", "Y", "Y", "Y", "Y", "Y", "Y", "Te", "Te", "Te", "Te", "Te", "Te", "Be", "Be", "Te", "Te", "Be", "Be", "Be", "Be", "Be", "Be", "Te", "Te", "Te", "Te", "Te", "Te", "Te", "Te", "Be", "Be", "Be", "Be", "Te", "Te", "Te", "Te", "Be", "Be", "Be", "Be", "Te", "Te", "Te", "Te", "Be", "Be", "Be", "Be", "Te", "Te", "Te", "Te", "Be", "Be", "Be", "Be", "Te", "Te", "Te", "Te", "Be", "Be", "Be", "Be", "Te", "Te", "Te", "Te", "Be", "Be", "Be", "Be", "Te", "Te", "Te", "Te", "Be", "Be", "Be", "Be", "Te", "Te", "Te", "Te", "Be", "Be", "Be", "Be", "Be", "Be", "Be", "Be", "Te", "Te", "Te", "Te", "Te", "Te", "Be", "Be", "Be", "Be", "Te", "Te", "Be", "Be", "Be", "Te", "Te", "Te", "Te", "Y", "Y", "Y", "S", "S", "S", "S", "Y", "Y", "S", "S", "S", "S", "Y", "Y", "S", "Y", "Y", "S", "S", "Y", "Y", "S", "Y", "Y", "Y", "Y", "Y", "Y", "S", "S", "S", "S", "S", "S"], "cartesian_positions_angstrom": [[0.008, 7.525, -18.0], [4.01, 7.528, -17.993], [2.01, 5.659, -17.976], [6.013, 5.659, -17.976], [2.009, 9.387, -17.939], [6.012, 9.387, -17.939], [6.014, 1.855, -17.832], [2.008, 1.855, -17.832], [4.01, 3.749, -17.79], [0.008, 3.752, -17.789], [0.007, 11.29, -17.733], [4.01, 11.291, -17.763], [2.011, 5.724, -15.306], [6.012, 5.724, -15.305], [2.009, 9.341, -15.258], [6.009, 9.341, -15.258], [2.009, 1.867, -14.978], [6.009, 1.867, -14.978], [4.011, 3.97, -14.893], [0.009, 3.971, -14.894], [4.008, 11.089, -14.811], [0.005, 11.089, -14.809], [2.008, 7.566, -12.957], [6.01, 7.566, -12.957], [4.008, 5.252, -12.247], [0.006, 5.252, -12.248], [4.006, 9.824, -12.117], [0.004, 9.822, -12.116], [6.006, 1.469, -10.201], [2.003, 1.468, -10.202], [4.004, 11.42, -10.006], [0.001, 11.419, -10.006], [2.005, 7.16, -9.847], [6.007, 7.161, -9.847], [4.005, 5.779, -9.822], [0.003, 5.779, -9.822], [6.004, 2.741, -8.118], [2.002, 2.74, -8.118], [6.004, 8.603, -7.931], [2.002, 8.602, -7.931], [4.004, 9.97, -8.004], [8.007, 4.184, -8.007], [4.004, 4.183, -8.007], [8.006, 9.97, -8.004], [6.004, 7.075, -6.004], [6.004, 1.415, -6.004], [2.001, 7.075, -6.004], [2.001, 1.415, -6.004], [0.0, 0.0, -6.004], [0.0, 5.66, -6.004], [4.002, 0.0, -6.004], [4.002, 5.66, -6.004], [0.0, 9.905, -4.002], [0.0, 4.245, -4.002], [4.002, 9.905, -4.002], [4.002, 4.245, -4.002], [2.001, 2.83, -4.002], [2.001, 8.49, -4.002], [6.004, 2.83, -4.002], [6.004, 8.49, -4.002], [2.001, 1.415, -2.001], [2.001, 7.075, -2.001], [6.004, 1.415, -2.001], [6.004, 7.075, -2.001], [4.002, 5.66, -2.001], [4.002, 0.0, -2.001], [0.0, 5.66, -2.001], [0.0, 0.0, -2.001], [4.002, 4.245, 0.0], [4.002, 9.905, 0.0], [0.0, 4.245, 0.0], [0.0, 9.905, 0.0], [6.004, 8.49, 0.0], [6.004, 2.83, 0.0], [2.001, 8.49, 0.0], [2.001, 2.83, 0.0], [6.004, 7.075, 2.001], [6.004, 1.415, 2.001], [2.001, 7.075, 2.001], [2.001, 1.415, 2.001], [0.0, 0.0, 2.001], [0.0, 5.66, 2.001], [4.002, 0.0, 2.001], [4.002, 5.66, 2.001], [0.0, 9.905, 4.002], [0.0, 4.245, 4.002], [4.002, 9.905, 4.002], [4.002, 4.245, 4.002], [2.001, 2.83, 4.002], [2.001, 8.49, 4.002], [6.004, 2.83, 4.002], [6.004, 8.49, 4.002], [2.001, 1.415, 6.004], [2.001, 7.075, 6.004], [6.004, 1.415, 6.004], [6.004, 7.075, 6.004], [4.002, 5.66, 6.004], [4.002, 0.0, 6.004], [0.0, 5.66, 6.004], [0.0, 0.0, 6.004], [-0.002, 9.896, 7.996], [3.998, 9.9, 7.995], [8.0, 4.239, 8.005], [4.003, 4.244, 8.01], [2.005, 2.843, 7.988], [5.994, 2.834, 7.992], [1.999, 8.48, 8.015], [5.998, 8.478, 8.014], [0.007, 11.336, 9.954], [3.986, 11.344, 9.955], [7.992, 5.659, 9.989], [4.004, 5.58, 10.067], [2.01, 7.034, 10.019], [1.991, 1.449, 10.013], [6.002, 1.43, 10.016], [5.988, 7.053, 10.019], [0.021, 9.811, 11.915], [3.986, 9.82, 11.928], [5.918, 2.982, 11.929], [2.053, 2.996, 11.931], [6.002, 8.439, 12.043], [2.011, 8.377, 12.045], [7.981, 4.333, 12.077], [3.99, 4.352, 12.159], [0.002, 0.237, 13.435], [3.987, 0.249, 13.446], [7.926, 6.224, 13.626], [6.001, 1.406, 13.965], [1.989, 1.42, 13.988], [5.908, 7.272, 14.153], [2.017, 7.145, 14.244], [6.005, 8.621, 16.906], [2.006, 5.104, 16.916], [1.974, 8.776, 16.97], [7.942, 10.665, 17.003], [4.044, 10.659, 17.004], [0.066, 3.17, 17.097], [3.928, 3.168, 17.091], [5.994, 1.388, 17.045], [1.994, 1.257, 17.077], [0.041, 6.917, 17.335], [3.938, 6.942, 17.336], [1.995, 5.048, 19.808], [5.997, 8.821, 19.791], [4.003, 10.723, 19.859], [-0.012, 10.723, 19.86], [1.992, 8.841, 19.822], [-0.014, 3.163, 19.867], [4.004, 3.163, 19.866], [5.997, 1.29, 19.752], [1.995, 1.278, 19.781], [-0.013, 6.936, 20.03], [4.002, 6.938, 20.03], [5.996, 5.05, 19.937], [5.999, 5.075, 22.735], [5.999, 1.273, 22.517], [5.999, 8.82, 22.649], [1.997, 5.072, 22.676], [1.997, 1.272, 22.532], [1.997, 8.821, 22.654], [3.996, 6.946, 22.758], [3.997, 3.177, 22.625], [3.997, 10.71, 22.598], [-0.004, 6.946, 22.758], [-0.005, 3.178, 22.626], [-0.005, 10.709, 22.597]]}, "structure_relaxed_in_r2scan": {"lattice_angstrom": [[8.005, 0.0, 0.0], [0.0, 11.32, 0.0], [-2.014, 5.082, 43.336]], "species": ["S", "S", "Y", "Y", "Y", "Y", "Y", "Y", "S", "S", "S", "S", "S", "S", "S", "S", "S", "S", "Y", "Y", "Y", "Y", "Y", "Y", "Te", "Te", "Te", "Te", "Te", "Te", "Be", "Be", "Te", "Te", "Be", "Be", "Be", "Be", "Be", "Be", "Te", "Te", "Te", "Te", "Te", "Te", "Te", "Te", "Be", "Be", "Be", "Be", "Te", "Te", "Te", "Te", "Be", "Be", "Be", "Be", "Te", "Te", "Te", "Te", "Be", "Be", "Be", "Be", "Te", "Te", "Te", "Te", "Be", "Be", "Be", "Be", "Te", "Te", "Te", "Te", "Be", "Be", "Be", "Be", "Te", "Te", "Te", "Te", "Be", "Be", "Be", "Be", "Te", "Te", "Te", "Te", "Be", "Be", "Be", "Be", "Te", "Te", "Te", "Te", "Be", "Be", "Be", "Be", "Be", "Be", "Be", "Be", "Te", "Te", "Te", "Te", "Te", "Te", "Be", "Be", "Be", "Be", "Te", "Te", "Be", "Be", "Be", "Te", "Te", "Te", "Te", "Y", "Y", "Y", "S", "S", "S", "S", "Y", "Y", "S", "S", "S", "S", "Y", "Y", "S", "Y", "Y", "S", "S", "Y", "Y", "S", "Y", "Y", "Y", "Y", "Y", "Y", "S", "S", "S", "S", "S", "S"], "cartesian_positions_angstrom": [[0.006, 7.514, -18.085], [4.008, 7.513, -18.073], [2.008, 5.65, -17.935], [6.009, 5.649, -17.936], [2.006, 9.376, -17.89], [6.01, 9.376, -17.89], [6.01, 1.84, -17.838], [2.006, 1.839, -17.838], [4.008, 3.744, -17.807], [0.006, 3.744, -17.804], [0.006, 11.269, -17.736], [4.008, 11.271, -17.772], [2.006, 5.718, -15.308], [6.01, 5.718, -15.309], [2.011, 9.316, -15.245], [6.004, 9.316, -15.245], [2.009, 1.851, -15.002], [6.008, 1.852, -15.001], [4.008, 3.958, -14.891], [0.006, 3.957, -14.89], [4.008, 11.065, -14.771], [0.005, 11.065, -14.786], [2.005, 7.547, -12.934], [6.008, 7.547, -12.934], [4.006, 5.207, -12.249], [0.004, 5.207, -12.248], [4.006, 9.796, -12.094], [0.004, 9.797, -12.1], [6.005, 1.461, -10.2], [2.003, 1.461, -10.201], [4.004, 11.436, -9.96], [0.002, 11.436, -9.962], [2.003, 7.153, -9.834], [6.006, 7.153, -9.834], [4.004, 5.784, -9.8], [0.002, 5.784, -9.8], [6.005, 2.742, -8.107], [2.002, 2.742, -8.107], [6.005, 8.596, -7.925], [2.002, 8.596, -7.925], [4.003, 9.966, -7.997], [8.006, 4.178, -8.009], [4.003, 4.178, -8.01], [8.006, 9.966, -7.998], [6.004, 7.075, -6.004], [6.004, 1.415, -6.004], [2.001, 7.075, -6.004], [2.001, 1.415, -6.004], [0.0, 0.0, -6.004], [0.0, 5.66, -6.004], [4.002, 0.0, -6.004], [4.002, 5.66, -6.004], [0.0, 9.905, -4.002], [0.0, 4.245, -4.002], [4.002, 9.905, -4.002], [4.002, 4.245, -4.002], [2.001, 2.83, -4.002], [2.001, 8.49, -4.002], [6.004, 2.83, -4.002], [6.004, 8.49, -4.002], [2.001, 1.415, -2.001], [2.001, 7.075, -2.001], [6.004, 1.415, -2.001], [6.004, 7.075, -2.001], [4.002, 5.66, -2.001], [4.002, 0.0, -2.001], [0.0, 5.66, -2.001], [0.0, 0.0, -2.001], [4.002, 4.245, 0.0], [4.002, 9.905, 0.0], [0.0, 4.245, 0.0], [0.0, 9.905, 0.0], [6.004, 8.49, 0.0], [6.004, 2.83, 0.0], [2.001, 8.49, 0.0], [2.001, 2.83, 0.0], [6.004, 7.075, 2.001], [6.004, 1.415, 2.001], [2.001, 7.075, 2.001], [2.001, 1.415, 2.001], [0.0, 0.0, 2.001], [0.0, 5.66, 2.001], [4.002, 0.0, 2.001], [4.002, 5.66, 2.001], [0.0, 9.905, 4.002], [0.0, 4.245, 4.002], [4.002, 9.905, 4.002], [4.002, 4.245, 4.002], [2.001, 2.83, 4.002], [2.001, 8.49, 4.002], [6.004, 2.83, 4.002], [6.004, 8.49, 4.002], [2.001, 1.415, 6.004], [2.001, 7.075, 6.004], [6.004, 1.415, 6.004], [6.004, 7.075, 6.004], [4.002, 5.66, 6.004], [4.002, 0.0, 6.004], [0.0, 5.66, 6.004], [0.0, 0.0, 6.004], [-0.003, 9.892, 7.994], [3.997, 9.903, 8.002], [8.0, 4.244, 8.011], [4.002, 4.245, 8.011], [2.003, 2.84, 7.984], [5.996, 2.831, 7.99], [2.0, 8.474, 8.015], [5.997, 8.473, 8.014], [0.003, 11.327, 9.949], [3.986, 11.344, 9.96], [7.991, 5.661, 9.999], [4.002, 5.582, 10.066], [2.008, 7.036, 10.028], [1.984, 1.444, 10.009], [6.006, 1.427, 10.015], [5.984, 7.052, 10.026], [0.014, 9.817, 11.917], [3.987, 9.823, 11.931], [5.93, 2.961, 11.938], [2.045, 2.976, 11.934], [5.997, 8.437, 12.054], [2.011, 8.389, 12.056], [7.98, 4.332, 12.084], [3.991, 4.328, 12.141], [-0.004, 0.237, 13.45], [3.995, 0.254, 13.453], [7.917, 6.225, 13.654], [6.002, 1.406, 13.974], [1.99, 1.409, 13.98], [5.893, 7.255, 14.16], [1.996, 7.155, 14.247], [6.011, 8.617, 16.925], [2.026, 5.079, 16.992], [1.979, 8.771, 17.002], [7.953, 10.649, 16.985], [4.046, 10.64, 16.973], [0.072, 3.188, 17.067], [3.941, 3.179, 17.073], [6.005, 1.382, 17.077], [2.002, 1.263, 17.093], [0.042, 6.909, 17.352], [3.948, 6.937, 17.361], [2.0, 5.032, 19.832], [6.001, 8.822, 19.806], [3.994, 10.756, 19.809], [0.001, 10.762, 19.815], [1.995, 8.828, 19.832], [-0.016, 3.12, 19.808], [4.015, 3.118, 19.813], [6.0, 1.273, 19.748], [1.999, 1.278, 19.765], [-0.016, 6.917, 20.033], [4.01, 6.918, 20.039], [5.999, 5.035, 19.969], [5.996, 5.114, 22.752], [5.998, 1.263, 22.455], [5.999, 8.762, 22.67], [1.997, 5.115, 22.698], [1.996, 1.242, 22.474], [1.994, 8.77, 22.664], [3.998, 6.938, 22.763], [3.991, 3.168, 22.643], [4.001, 10.691, 22.611], [-0.007, 6.934, 22.761], [-0.0, 3.169, 22.641], [-0.01, 10.691, 22.613]]}}, {"contact_face": "(100)", "contact_strains_percent": [2.4, -3.4], "area_angstrom2": 90.6, "formula": "Be52S29Te60Y29", "electron_barrier_eV": 2.2, "hole_barrier_eV": 0.21, "interface_energy_J_per_m2": -0.13, "k_mesh": [6, 2, 1], "largest_force_eV_per_angstrom": 0.059, "relaxation_settled": true, "thickest_mixed_layer_angstrom": 2.8, "contact_atoms": 58, "contact_atoms_over_3.6_angstrom_from_the_semiconductors": 39, "structure_from_the_learned_potential": {"lattice_angstrom": [[0.0, 5.66, 0.0], [-16.009, 0.0, 0.0], [2.376, -1.816, 44.581]], "species": ["S", "S", "S", "S", "Y", "Y", "S", "Y", "Y", "S", "Y", "Y", "S", "S", "S", "Y", "Y", "S", "S", "S", "Y", "Y", "Y", "Y", "Te", "Te", "Te", "Te", "Te", "Be", "Te", "Be", "Te", "Be", "Te", "Be", "Be", "Te", "Be", "Te", "Te", "Te", "Be", "Be", "Be", "Be", "Be", "Be", "Te", "Te", "Te", "Te", "Te", "Te", "Te", "Te", "Be", "Be", "Be", "Be", "Te", "Te", "Te", "Te", "Be", "Be", "Be", "Be", "Te", "Te", "Te", "Te", "Be", "Be", "Be", "Be", "Te", "Te", "Te", "Te", "Be", "Be", "Be", "Be", "Te", "Te", "Te", "Te", "Be", "Be", "Be", "Be", "Te", "Te", "Te", "Te", "Be", "Be", "Be", "Be", "Te", "Te", "Te", "Te", "Be", "Be", "Be", "Be", "Te", "Te", "Te", "Te", "Be", "Be", "Be", "Be", "Be", "Te", "Te", "Be", "Te", "Be", "Te", "Be", "Be", "Be", "Te", "Be", "Te", "Be", "Te", "Te", "S", "Te", "Te", "Y", "Y", "Y", "Te", "Y", "Te", "S", "S", "Y", "S", "S", "Y", "Y", "Y", "S", "Y", "Y", "Y", "S", "S", "S", "S", "S", "Y", "Y", "Y", "Y", "Y", "Y", "S", "S", "S", "S", "S", "S"], "cartesian_positions_angstrom": [[-13.64, 4.296, -19.637], [-2.942, 4.384, -19.791], [-8.276, 4.451, -19.572], [-5.602, 1.647, -19.613], [-8.271, 1.615, -19.657], [-2.934, 1.557, -19.754], [-10.938, 1.658, -19.518], [-13.606, 1.487, -19.658], [-5.608, 4.479, -19.61], [-0.265, 1.605, -19.531], [-10.946, 4.487, -19.516], [-0.307, 4.438, -19.442], [-13.519, 0.961, -17.068], [-2.944, 1.337, -17.108], [-8.235, 1.602, -16.964], [-5.543, 1.783, -16.842], [-10.937, 1.834, -16.752], [-5.586, 4.533, -16.745], [-0.61, 4.497, -16.725], [-10.738, 4.56, -16.625], [-0.17, 1.742, -16.447], [-8.088, 5.156, -15.169], [-3.053, 4.935, -15.127], [-12.789, 5.152, -14.706], [-14.036, 2.253, -14.199], [-5.856, 1.234, -13.995], [-1.963, 1.909, -14.045], [-10.25, 1.258, -13.923], [-8.014, 4.12, -12.18], [-5.935, 2.78, -12.055], [-3.951, 4.248, -12.091], [-10.062, 2.776, -11.965], [-0.006, 4.491, -12.033], [-14.136, 3.001, -11.868], [-12.024, 4.246, -11.879], [-1.87, 2.948, -11.867], [-7.991, 5.606, -10.108], [-6.004, 1.385, -10.047], [-3.985, 5.673, -10.068], [-9.981, 1.379, -9.986], [-14.028, 1.444, -9.981], [-1.998, 1.44, -9.967], [-12.02, 5.714, -9.944], [-0.012, 5.694, -9.964], [-6.0, 2.813, -8.03], [-9.989, 2.831, -8.004], [-14.016, 2.846, -7.993], [-2.011, 2.848, -7.99], [-7.992, 4.241, -8.042], [-4.013, 4.256, -8.03], [-11.998, 4.244, -7.983], [-0.004, 4.25, -7.981], [-14.008, 1.415, -6.004], [-10.006, 1.415, -6.004], [-6.004, 1.415, -6.004], [-2.001, 1.415, -6.004], [-12.007, 0.0, -6.004], [-8.005, 0.0, -6.004], [-4.002, 0.0, -6.004], [0.0, 0.0, -6.004], [-12.007, 4.245, -4.002], [-8.005, 4.245, -4.002], [-4.002, 4.245, -4.002], [0.0, 4.245, -4.002], [-10.006, 2.83, -4.002], [-6.004, 2.83, -4.002], [-2.001, 2.83, -4.002], [-14.008, 2.83, -4.002], [-10.006, 1.415, -2.001], [-6.004, 1.415, -2.001], [-2.001, 1.415, -2.001], [-14.008, 1.415, -2.001], [-8.005, 0.0, -2.001], [-4.002, 0.0, -2.001], [0.0, 0.0, -2.001], [-12.007, 0.0, -2.001], [-8.005, 4.245, 0.0], [-4.002, 4.245, 0.0], [0.0, 4.245, 0.0], [-12.007, 4.245, 0.0], [-6.004, 2.83, 0.0], [-2.001, 2.83, 0.0], [-14.008, 2.83, 0.0], [-10.006, 2.83, 0.0], [-6.004, 1.415, 2.001], [-2.001, 1.415, 2.001], [-14.008, 1.415, 2.001], [-10.006, 1.415, 2.001], [-4.002, 0.0, 2.001], [0.0, 0.0, 2.001], [-12.007, 0.0, 2.001], [-8.005, 0.0, 2.001], [-4.002, 4.245, 4.002], [0.0, 4.245, 4.002], [-12.007, 4.245, 4.002], [-8.005, 4.245, 4.002], [-2.001, 2.83, 4.002], [-14.008, 2.83, 4.002], [-10.006, 2.83, 4.002], [-6.004, 2.83, 4.002], [-2.001, 1.415, 6.004], [-14.008, 1.415, 6.004], [-10.006, 1.415, 6.004], [-6.004, 1.415, 6.004], [0.0, 0.0, 6.004], [-12.007, 0.0, 6.004], [-8.005, 0.0, 6.004], [-4.002, 0.0, 6.004], [-0.006, 4.246, 7.976], [-11.99, 4.24, 8.008], [-4.02, 4.272, 8.045], [-8.008, 4.258, 8.056], [-14.004, 2.85, 7.964], [-2.026, 2.854, 7.974], [-9.99, 2.82, 8.018], [-6.014, 2.826, 8.028], [-0.028, 5.683, 9.97], [-13.994, 1.37, 9.917], [-2.004, 1.458, 9.942], [-11.976, 5.645, 10.03], [-10.011, 1.405, 10.025], [-4.003, 5.71, 10.095], [-6.027, 1.434, 10.051], [-8.028, 5.632, 10.144], [-14.079, 3.159, 11.428], [-1.916, 2.999, 11.83], [-15.94, 4.398, 12.005], [-5.972, 2.932, 12.006], [-12.067, 4.216, 12.078], [-10.071, 2.69, 12.113], [-3.942, 4.326, 12.149], [-8.082, 4.209, 12.208], [-10.354, 1.372, 13.672], [-1.551, 1.597, 13.707], [-5.897, 1.467, 13.914], [-12.436, 0.224, 14.742], [-8.491, 5.688, 15.062], [-3.468, 5.538, 15.168], [-13.649, 2.793, 16.053], [-0.662, 2.529, 16.29], [-8.81, 2.786, 16.501], [-10.814, 5.447, 16.626], [-0.994, 5.325, 16.568], [-5.92, 2.566, 16.662], [-3.316, 2.602, 16.72], [-5.858, 5.352, 16.734], [-11.226, 5.426, 19.199], [-13.874, 2.597, 19.22], [-0.597, 5.375, 19.213], [-0.55, 2.544, 19.204], [-8.588, 2.615, 19.501], [-5.911, 5.395, 19.461], [-3.236, 2.575, 19.448], [-13.902, 5.427, 19.349], [-5.914, 2.562, 19.455], [-11.247, 2.598, 19.452], [-8.581, 5.449, 19.524], [-3.254, 5.409, 19.448], [-3.239, 5.428, 22.203], [-0.569, 2.584, 22.026], [-8.572, 5.428, 22.293], [-5.9, 2.613, 22.229], [-13.909, 5.415, 22.172], [-11.247, 2.58, 22.21], [-0.559, 5.414, 22.043], [-13.912, 2.585, 22.14], [-5.908, 5.442, 22.2], [-3.23, 2.601, 22.205], [-11.25, 5.412, 22.113], [-8.578, 2.602, 22.28]]}, "structure_relaxed_in_r2scan": {"lattice_angstrom": [[0.0, 5.66, 0.0], [-16.009, 0.0, 0.0], [2.365, -1.829, 44.578]], "species": ["S", "S", "S", "S", "Y", "Y", "S", "Y", "Y", "S", "Y", "Y", "S", "S", "S", "Y", "Y", "S", "S", "S", "Y", "Y", "Y", "Y", "Te", "Te", "Te", "Te", "Te", "Be", "Te", "Be", "Te", "Be", "Te", "Be", "Be", "Te", "Be", "Te", "Te", "Te", "Be", "Be", "Be", "Be", "Be", "Be", "Te", "Te", "Te", "Te", "Te", "Te", "Te", "Te", "Be", "Be", "Be", "Be", "Te", "Te", "Te", "Te", "Be", "Be", "Be", "Be", "Te", "Te", "Te", "Te", "Be", "Be", "Be", "Be", "Te", "Te", "Te", "Te", "Be", "Be", "Be", "Be", "Te", "Te", "Te", "Te", "Be", "Be", "Be", "Be", "Te", "Te", "Te", "Te", "Be", "Be", "Be", "Be", "Te", "Te", "Te", "Te", "Be", "Be", "Be", "Be", "Te", "Te", "Te", "Te", "Be", "Be", "Be", "Be", "Be", "Te", "Te", "Be", "Te", "Be", "Te", "Be", "Be", "Be", "Te", "Be", "Te", "Be", "Te", "Te", "S", "Te", "Te", "Y", "Y", "Y", "Te", "Y", "Te", "S", "S", "Y", "S", "S", "Y", "Y", "Y", "S", "Y", "Y", "Y", "S", "S", "S", "S", "S", "Y", "Y", "Y", "Y", "Y", "Y", "S", "S", "S", "S", "S", "S"], "cartesian_positions_angstrom": [[-13.634, 4.31, -19.647], [-2.931, 4.377, -19.736], [-8.262, 4.431, -19.58], [-5.591, 1.61, -19.626], [-8.261, 1.587, -19.658], [-2.926, 1.538, -19.749], [-10.924, 1.635, -19.544], [-13.59, 1.486, -19.668], [-5.591, 4.449, -19.64], [-0.253, 1.604, -19.544], [-10.932, 4.47, -19.574], [-0.302, 4.441, -19.456], [-13.503, 1.031, -17.083], [-2.931, 1.349, -17.113], [-8.217, 1.583, -16.98], [-5.535, 1.767, -16.83], [-10.896, 1.821, -16.775], [-5.564, 4.503, -16.772], [-0.551, 4.5, -16.733], [-10.759, 4.533, -16.674], [-0.179, 1.748, -16.428], [-8.089, 5.114, -15.149], [-3.059, 4.941, -15.113], [-12.802, 5.147, -14.724], [-14.085, 2.199, -14.145], [-5.885, 1.239, -13.997], [-1.986, 1.922, -14.035], [-10.248, 1.256, -13.941], [-8.02, 4.13, -12.165], [-5.94, 2.792, -12.032], [-3.952, 4.249, -12.077], [-10.07, 2.789, -11.956], [-0.013, 4.483, -11.997], [-14.15, 2.986, -11.841], [-12.041, 4.246, -11.897], [-1.876, 2.953, -11.835], [-7.998, 5.619, -10.091], [-6.005, 1.39, -10.044], [-3.985, 5.675, -10.051], [-9.993, 1.388, -9.992], [-14.03, 1.44, -9.97], [-1.998, 1.44, -9.958], [-12.025, 5.708, -9.947], [-0.014, 5.693, -9.943], [-6.0, 2.817, -8.021], [-9.993, 2.835, -7.998], [-14.015, 2.845, -7.983], [-2.013, 2.846, -7.98], [-7.995, 4.242, -8.044], [-4.013, 4.255, -8.03], [-12.003, 4.246, -7.99], [-0.006, 4.248, -7.978], [-14.008, 1.415, -6.004], [-10.006, 1.415, -6.004], [-6.004, 1.415, -6.004], [-2.001, 1.415, -6.004], [-12.007, 0.0, -6.004], [-8.005, 0.0, -6.004], [-4.002, 0.0, -6.004], [0.0, 0.0, -6.004], [-12.007, 4.245, -4.002], [-8.005, 4.245, -4.002], [-4.002, 4.245, -4.002], [0.0, 4.245, -4.002], [-10.006, 2.83, -4.002], [-6.004, 2.83, -4.002], [-2.001, 2.83, -4.002], [-14.008, 2.83, -4.002], [-10.006, 1.415, -2.001], [-6.004, 1.415, -2.001], [-2.001, 1.415, -2.001], [-14.008, 1.415, -2.001], [-8.005, 0.0, -2.001], [-4.002, 0.0, -2.001], [0.0, 0.0, -2.001], [-12.007, 0.0, -2.001], [-8.005, 4.245, 0.0], [-4.002, 4.245, 0.0], [0.0, 4.245, 0.0], [-12.007, 4.245, 0.0], [-6.004, 2.83, 0.0], [-2.001, 2.83, 0.0], [-14.008, 2.83, 0.0], [-10.006, 2.83, 0.0], [-6.004, 1.415, 2.001], [-2.001, 1.415, 2.001], [-14.008, 1.415, 2.001], [-10.006, 1.415, 2.001], [-4.002, 0.0, 2.001], [0.0, 0.0, 2.001], [-12.007, 0.0, 2.001], [-8.005, 0.0, 2.001], [-4.002, 4.245, 4.002], [0.0, 4.245, 4.002], [-12.007, 4.245, 4.002], [-8.005, 4.245, 4.002], [-2.001, 2.83, 4.002], [-14.008, 2.83, 4.002], [-10.006, 2.83, 4.002], [-6.004, 2.83, 4.002], [-2.001, 1.415, 6.004], [-14.008, 1.415, 6.004], [-10.006, 1.415, 6.004], [-6.004, 1.415, 6.004], [0.0, 0.0, 6.004], [-12.007, 0.0, 6.004], [-8.005, 0.0, 6.004], [-4.002, 0.0, 6.004], [-0.004, 4.248, 7.978], [-11.992, 4.241, 8.011], [-4.019, 4.272, 8.043], [-8.004, 4.256, 8.053], [-14.002, 2.852, 7.96], [-2.024, 2.857, 7.967], [-9.988, 2.821, 8.012], [-6.011, 2.829, 8.019], [-0.025, 5.688, 9.954], [-13.996, 1.375, 9.929], [-2.001, 1.461, 9.94], [-11.977, 5.648, 10.017], [-10.008, 1.405, 10.018], [-4.0, 5.718, 10.074], [-6.022, 1.442, 10.047], [-8.021, 5.638, 10.121], [-14.069, 3.165, 11.431], [-1.92, 3.001, 11.814], [-15.947, 4.395, 11.987], [-5.966, 2.946, 11.99], [-12.063, 4.222, 12.076], [-10.059, 2.702, 12.087], [-3.933, 4.331, 12.125], [-8.073, 4.22, 12.195], [-10.327, 1.394, 13.666], [-1.549, 1.612, 13.719], [-5.88, 1.468, 13.9], [-12.423, 0.292, 14.7], [-8.483, 5.679, 15.034], [-3.466, 5.533, 15.145], [-13.672, 2.777, 16.106], [-0.68, 2.518, 16.314], [-8.807, 2.776, 16.513], [-10.854, 5.446, 16.62], [-0.964, 5.317, 16.611], [-5.916, 2.556, 16.634], [-3.321, 2.589, 16.737], [-5.87, 5.335, 16.748], [-11.213, 5.413, 19.18], [-13.868, 2.586, 19.209], [-0.607, 5.379, 19.266], [-0.539, 2.552, 19.247], [-8.586, 2.605, 19.483], [-5.908, 5.382, 19.467], [-3.236, 2.581, 19.44], [-13.901, 5.408, 19.354], [-5.918, 2.557, 19.445], [-11.244, 2.585, 19.463], [-8.57, 5.428, 19.517], [-3.263, 5.4, 19.445], [-3.226, 5.42, 22.175], [-0.574, 2.568, 22.103], [-8.576, 5.406, 22.266], [-5.905, 2.582, 22.239], [-13.914, 5.389, 22.152], [-11.244, 2.584, 22.21], [-0.56, 5.406, 22.066], [-13.913, 2.559, 22.135], [-5.903, 5.424, 22.195], [-3.237, 2.586, 22.194], [-11.249, 5.412, 22.099], [-8.574, 2.575, 22.25]]}}], "notes_on_the_results": {"notes": ["in cells 1, 2, 3 and 4 the two interfaces together are rich in the semiconductor's anions, as the search could choose among a face's endings and add atoms; a real contact with fewer to draw on could have another barrier", "the chemical potentials given are in the middle of the range that the two crystals allow; the search could add or remove atoms at those, as if from a reservoir, and the interface energy includes what that gained; had the two crystals been their only source, with pure elements left over, the same cells would give about 0.4 J/m², or less if those elements reacted in turn", "at hole barriers under 0.00 eV the Fermi level is inside r²SCAN's own valence band, whose holes may hold the barrier up", "in 1 of its 4 cells the two crystals have mixed, so the interface isn't abrupt: the barrier there is that of the mixed layer found, and not of the contact's own crystal and face, and the interface energy includes the heat of that reaction, as far as this thin cell and short search let it go"]}, "run_times": ["structure search with the learned potential PET-MAD, 5 runs (82 to 170 atoms): 414 to 838 s each on 16 vCPUs (AMD EPYC).", "r²SCAN relaxation in our DFT code, 4 runs (82 to 170 atoms): 51 to 313 s each on 16 vCPUs (AMD EPYC, Intel Xeon).", "r²SCAN single point in our DFT code (82 atoms): 204 s on 16 vCPUs (Intel Xeon).", "r²SCAN single point in our DFT code, 2 runs (113 to 166 atoms): 139 to 200 s each on 16 vCPUs (Intel Xeon).", "r²SCAN single point in our DFT code (170 atoms): 111 s on 60 vCPUs (AMD EPYC)."]}